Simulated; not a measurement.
{"formula": "CoCuAs", "space_group": "P4/nmm", "property": "electric field gradients and quadrupole couplings", "method": {"name": "r²SCAN", "program": "dft", "known_error": "In our tests on 74 crystals, none a known magnet or with a U, 83 quadrupole couplings lay typically 10% from the measured ones, but small ones can be far off, and in four salts with nearly degenerate d orbitals Fe's Mössbauer splittings were mostly 1.6 to 3 times too large."}, "notes": ["The gradients are for atoms at rest. Vzz is the tensor's principal value of largest size. A coupling is the size of eQVzz/h, for the isotope's tabulated quadrupole moment Q (Stone, IAEA, INDC(NDS)-0833, 2021).", "The gradients are those of the magnetic state, whose order, uneven filling of the orbitals or slight distortion can give a site a gradient or an asymmetry that the structure's symmetry forbids. Where it makes a site's atoms differ, the largest is given. An NQR line leaves out the hyperfine field of that order, which would split it.", "The remaining notes are on the crystal's structure and ground state.", "r²SCAN puts the magnetic metals Cr, Fe and Co too low in energy beside many of their compounds, so one that has been made can seem unstable, most of all where that element is among its competing phases.", "r²SCAN can give a metal moments that are too large, or that the real one lacks, and can choose the wrong order."], "caution": "Some of these results are doubtful; see the notes after them.", "structure": {"origin_choice": 2, "cell": {"a": 3.743, "c": 5.608}, "sites": [["Co", "2a", 0.75, 0.25, 0], ["Cu", "2c", 0.25, 0.25, 0.3174], ["As", "2c", 0.25, 0.25, 0.7452]], "relaxed_in": "r²SCAN", "starting_structure": "a calculated one from the Alexandria database"}, "values": {"sites": {"Co": {"Vzz_1e21_V_per_m2": -0.23, "asymmetry": 0.0, "isotope": "59Co", "quadrupole_coupling_size_MHz": 2.37, "highest_NQR_line_MHz": 0.509}, "Cu": {"Vzz_1e21_V_per_m2": -2.94, "asymmetry": 0.0, "Vzz_axis": "along c (towards a neighbouring As)", "isotope": "63Cu", "quadrupole_coupling_size_MHz": 15.6, "highest_NQR_line_MHz": 7.81}, "As": {"Vzz_1e21_V_per_m2": -8.0, "asymmetry": 0.0, "isotope": "75As", "quadrupole_coupling_size_MHz": 60.2, "highest_NQR_line_MHz": 30.1}}}, "ground_state": {"method": "r²SCAN", "program": "dft", "energy_above_hull_meV_per_atom": 97, "magnetic_order": "ferromagnetic"}, "notes_on_the_results": {"notes": ["By Löwdin's projections, Cu's d orbitals hold 9.74 electrons, and dxy + dx²−y² − (dxz + dyz)/2 − dz² is +0.02, with z along the axis of Vzz. These counts move charge from anions to cations, so they compare only between sites with like neighbours, and to about 0.03 electron. A positive imbalance makes Vzz more positive, but uneven p orbitals, which aren't counted, often outweigh it.", "At Co and As, a coarser mesh of k-points may change the gradient by up to a quarter, or by 0.04 × 10²¹ V/m² where it is small."]}, "run_times": {"this_property": ["r²SCAN single point with electric field gradients, 2 runs (6 atoms, spin-polarised): 22 s (2,304 k-points) and 51 s (4,840 k-points) on 16 vCPUs (AMD EPYC).", "r²SCAN single point (6 atoms, 1,600 k-points, spin-polarised): 88 s on 4 vCPUs (Intel Xeon).", "Together these used 25 vCPU-minutes."]}}